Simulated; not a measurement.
{"formula": "Th7Os3", "space_group": "P6_3mc", "property": "orbital make-up of the electronic states", "method": {"name": "r²SCAN, with Löwdin's projections of the states", "program": "our DFT code", "known_error": "In our tests on 61 crystals, our DFT code and VASP agreed within 0.05 eV on a centre and 1 point on a share nine times in ten, but another choice of orbitals often changes a share by 10 to 60% of itself, and typically moves a centre by 0.1 eV, or by 0.3 for an early metal's d and 0.7 for a metal's p."}, "notes": ["Our DFT code projects the states on free atoms' orbitals, made orthogonal by Löwdin's method, and our own script averages over energy, so counts and shares are approximate.", "A shell's centre is the mean energy of the middle 80% of its filled states, over all its element's atoms, and its marks are the means around their 10% and 90% points. Its count includes its share of the bonds, so a formally empty shell has one too.", "Energies are from the Fermi level, and states are counted down to −12 eV, or −17 for Th 6d. A shell may have gaps between its marks, so its centre is a mean and needn't be a level. Weight in a distant band can pull a mark far out, and the centre too.", "Densities of states are of both spins, and are converged to about 5%, except beside narrow peaks and in dips. Those at the Fermi level are averaged over about 0.1 eV, so beside a steep edge they take in its tail.", "The rest of the states lies in shells that aren't named, such as most elements' outer s, or in no orbital, as between the atoms. Most metals' empty p shells aren't projected on, so their neighbours' counts and shares take in part of that weight.", "The d shell of Th is wide enough to take in part of the neighbours' states, so its weight in the filled states and at the Fermi level can be too high.", "The f shell of Th is empty in the free atom, so its count is mixed in from other states, and its weight in the filled states and at the Fermi level depends much on the projection.", "These states are calculated without spin–orbit coupling, which would split Os 5d, Th 5f and Th 6d."], "structure": {"cell": {"a": 9.989, "c": 6.381}, "sites": [["Th", "2b", "1/3", "2/3", 0], ["Th", "6c", 0.126, 0.874, 0.2247], ["Th", "6c", 0.461, 0.539, 0.521], ["Os", "6c", 0.1867, 0.8133, 0.7653]], "relaxed_in": "r²SCAN", "starting_structure": "a calculated one from the Materials Project"}, "values": {"filled_shells": {"Th 6d": {"electrons_per_atom": 2.8, "centre_eV": -2.05, "lower_mark_eV": -3.8, "upper_mark_eV": -0.3}, "Th 5f": {"electrons_per_atom": 0.5, "centre_eV": -1.64, "lower_mark_eV": -3.1, "upper_mark_eV": -0.2}, "Os 5d": {"electrons_per_atom": 6.9, "centre_eV": -2.5, "lower_mark_eV": -3.4, "upper_mark_eV": -1.4}}, "states_at_the_fermi_level_per_eV_per_atom": 0.93, "mean_states_per_eV_per_atom_in_ranges_from_the_fermi_level": {"−1.5 to 0 eV": 0.87, "−0.3 to 0 eV": 0.92, "0 to 0.3 eV": 0.88, "0 to 1.5 eV": 1.23}, "shares_at_the_fermi_level_percent": {"Th 6d": 61, "Th 5f": 17, "Os 5d": 9, "the rest": 12}, "states_at_the_fermi_level_per_eV_per_atom_of_its_element": {"Th 6d": 0.81, "Th 5f": 0.23, "Os 5d": 0.29}}, "ground_state": {"method": "r²SCAN", "program": "our DFT code", "energy_above_hull_meV_per_atom": 0, "magnetic_order": "none"}, "notes_on_the_results": {"notes": ["Within 1.5 eV of the Fermi level the density of states, per eV and atom and averaged over about 0.1 eV, is highest (1.98) at the upper end of that range. Within 1.5 eV of the Fermi level it is lowest (0.46) at the lower end of that range."]}, "run_times": {"this_property": ["Our DFT code, r²SCAN single point with density of states (20 atoms, 96 k-points, 704-point k-mesh for the density of states): 1.9 min on 16 vCPUs (AMD EPYC)."]}}